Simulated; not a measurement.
{"formula": "CoRh2PtAl4", "space_group": "R-3m", "property": "magnetic ground state among collinear orders", "method": {"name": "r²SCAN", "program": "dft", "known_error": "On metals of V to Ni other than oxides and halides in our tests, it told rightly whether a magnet has a net moment or is an antiferromagnet in 82 of 96, made strong magnets' net moments 14% too large on average, and gave moments to 13 of 22 that have no magnetic order. Its competing phases and elements may have used any of our builds. Put on one zero, their energies agreed within 0.13 meV per atom in nine of ten, but about one magnetic run in fifty ended in another state."}, "notes": ["The moments are spins alone, and a site's is that within a sphere whose radius is about 0.4 of its atom's shortest bond.", "The values with spin–orbit coupling rest on a further run, with no atom moved and the spins started along c. All the others leave it out.", "The polarisation is averaged over about 0.1 eV.", "Moments that are too large can reverse the polarisation's sign, as they do in iron.", "r²SCAN puts the magnetic metals Cr, Fe and Co too low in energy beside many of their compounds, so one that has been made can seem unstable, most of all where that element is among its competing phases.", "In our tests r²SCAN made most magnetic metals' net moments too large, a few by over half. A weak moment can be several times too large, and even a large one may not be real."], "caution": "Some of these results are doubtful; see the notes after them.", "structure": {"cell": {"a": 4.208, "c": 20.623}, "sites": [["Co", "3a", 0, 0, 0], ["Rh", "6c", 0, 0, 0.2486], ["Pt", "3b", 0, 0, 0.5], ["Al", "6c", 0, 0, 0.1207], ["Al", "6c", 0, 0, 0.3714]], "relaxed_in": "r²SCAN", "starting_structure": "a calculated one from the Alexandria database"}, "values": {"magnetic_order": "ferromagnetic", "kind_of_order_is_decided_in_this_method": true, "net_moment_μB_per_formula_unit": 1.63, "magnetisation_T": 0.18, "site_moments_μB": {"Co": 1.33, "Rh": 0.22, "Pt": 0.07}, "spin_polarisation_at_fermi_level_percent": 33, "with_spin_orbit": {"sizes_of_spin_moments_μB": {"Co": 1.33, "Rh": 0.21}, "net_spin_moment_μB_per_formula_unit": 1.58}, "without_it_on_the_same_k_points": {"sizes_of_spin_moments_μB": {"Co": 1.33, "Rh": 0.21}, "net_spin_moment_μB_per_formula_unit": 1.59}, "list_of_orders": [{"order": "spins opposed in 2/3 of the Co–Co pairs at 4.21 Å and 2/3 at 7.29 Å", "energy_meV_per_magnetic_atom": -0.4}, {"order": "parallel spins", "energy_meV_per_magnetic_atom": 0}, {"order": "spins opposed in none of the Co–Co pairs at 4.21 Å and 1/4 at 7.29 Å", "energy_meV_per_magnetic_atom": 7.9}, {"order": "spins opposed in none of the Co–Co pairs at 4.21 Å and half at 7.29 Å", "energy_meV_per_magnetic_atom": 17.5}]}, "ground_state": {"method": "r²SCAN", "program": "dft", "energy_above_hull_meV_per_atom": 38}, "notes_on_the_results": {"notes": ["By their coarse meshes of k-points, the list's energies can be several meV off.", "This is the lowest state found from seven collinear starts. The list's distances and energies, per Co, are from rougher runs with fewer k-points, on the structure relaxed from parallel spins. With the two compared states relaxed and with the full k-points, the best other state lies 5.3 meV per Co higher. The list leaves out further states, from +17.9 up."]}}